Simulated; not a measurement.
{"formula": "NaLi2CuS2", "space_group": "Ibam", "property": "Bader charges", "method": {"name": "r²SCAN, with Bader's analysis of the density", "program": "our DFT code", "known_error": "In our tests on over 100 crystals, our DFT code's and VASP's mean charges of an element differed by 0.01 e in the median, and by about 0.3 e at most, in perchlorates, where our DFT code's match a calculation with all the electrons."}, "notes": ["A Bader charge is not an oxidation state: in a salt it's usually smaller, and in an alloy it also counts how the atoms share the space.", "Our own script averages the atoms' charges, and gives any maximum of the density on a bond between two like atoms of a non-metal or metalloid to those atoms.", "The remaining notes are on the crystal's structure and ground state.", "r²SCAN puts Cu's and Ag's filled d levels too high, so such a compound's gap is typically 0.6 to 1.1 eV too narrow, and can close."], "structure": {"cell": {"a": 5.77, "b": 11.682, "c": 6.372}, "sites": [["Na", "4a", 0, 0, 0.25], ["Li", "8g", 0, 0.2619, 0.25], ["Cu", "4d", 0.5, 0, 0], ["S", "8j", 0.2446, 0.3587, 0]], "relaxed_in": "r²SCAN", "starting_structure": "a calculated one, made by putting other elements into a structure from the Materials Project or the Crystallography Open Database and relaxing it with the learned potential PET-OMat"}, "values": {"mean_charges_e": {"Na": 0.83, "Li": 0.89, "Cu": 0.3, "S": -1.45}, "mean_basin_volumes_Å3": {"Na": 9.2, "Li": 3.7, "Cu": 20.2, "S": 35.3}}, "ground_state": {"method": "r²SCAN", "program": "our DFT code", "energy_above_hull_meV_per_atom": 44, "magnetic_order": "none"}, "run_times": {"this_property": ["Our DFT code, r²SCAN single point with Bader charges (12 atoms, 200 k-points): 22 s on 4 vCPUs (Intel Xeon)."]}}